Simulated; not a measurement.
{"formula": "Sr3AcV2O8", "space_group": "C2", "property": "refractive index and optical absorption", "method": {"name": "r²SCAN+U by independent particles, moved to HSE06's gap, without excitons, local fields, phonons or spin–orbit coupling", "program": "dft", "known_error": "We have no test on magnets, and in our tests on 54 other crystals with direct gaps over 1.2 eV, it missed the refractive index measured below the gap by 3% on average."}, "notes": ["HSE06 can hold up moments and open a false gap in a compound that is really a metal, as many with one d electron or a mixed valence are.", "The onsets share the error of HSE06's gap. In our tests on seven magnetic oxides of Ti or V, HSE06's gap was 0.9 to 2.2 eV wider than the measured one.", "The remaining notes are on the crystal's structure and ground state.", "The crystal's structure is within 0.1 Å of space group Amm2.", "In our tests on oxides, the gap in r²SCAN with a U missed measured ones by 0.5 eV on average, and was about as often too wide as too narrow.", "r²SCAN+U can choose the wrong magnetic order, or give one to a crystal that really has none.", "With a U, an order of the d orbitals can distort a crystal far more than it really does."], "caution": "Some of these results are doubtful; see the notes after them.", "values": {"refractive_index_at_long_wavelengths": 2.33, "electronic_permittivity": 5.42, "refractive_index_at_589_nm": 1.81, "refractive_index_at_589_nm_by_polarisation": {"at 43° from a": 1.47, "at 44° from c": 2.13, "along b": 2.12}, "birefringence_at_long_wavelengths": 0.468, "birefringence_at_589_nm": 0.666, "abbe_number": null, "onset_of_direct_absorption_at_1_per_μm_eV": 1.88, "onset_above_band_gap_eV": 0.25, "onset_of_direct_absorption_at_10_per_μm_eV": 1.88, "direct_absorption_at_589_nm_per_μm": 17, "efficiency_of_an_ideal_solar_cell_0.5_μm_thick_by_direct_absorption_percent": 20.4}, "structure": {"cell": {"a": 5.481, "b": 12.747, "c": 5.468, "beta": 90.34}, "sites": [["Sr", "2a", 0, 0, 0], ["Sr", "2a", 0, 0.2856, 0], ["Sr", "2b", 0, 0.4978, 0.5], ["Ac", "2b", 0, 0.7864, 0.5], ["V", "2a", 0, 0.6366, 0], ["V", "2b", 0, 0.1396, 0.5], ["O", "2a", 0, 0.482, 0], ["O", "2a", 0, 0.8042, 0], ["O", "2b", 0, 0.3021, 0.5], ["O", "2b", 0, 0.9796, 0.5], ["O", "4c", 0.2396, 0.6425, 0.2407], ["O", "4c", 0.2497, 0.6418, 0.7462]], "relaxed_in": "r²SCAN+U (U = 1 eV on V)", "starting_structure": "a guess, made by putting other elements into another crystal's structure, and relaxing or resizing it with learned potentials"}, "ground_state": {"method": "r²SCAN+U", "program": "dft", "energy_above_hull_meV_per_atom": 0, "magnetic_order": "antiferromagnetic", "kind_of_order_is_decided_in_this_method": false}, "notes_on_the_results": {"notes": ["Every transition is moved up by 1.15 eV, which makes the least direct gap 1.88 eV, as in HSE06. The band gap in HSE06 is 1.63 eV, and without phonons nothing is absorbed between the two.", "The transition across r²SCAN+U's least direct gap is weak: its Kane energy 2|p|²/m is 0.10 eV, as a mean over polarisations. That is summed over the 2 transitions within about 0.03 eV of the lowest. No transition at that point up to 3.0 eV higher has a mean Kane energy of 1 eV. But absorption is strong just above that gap, so the transition across the least direct gap doesn't describe the edge.", "Some polarisation reaches 1 per μm at 1.88 eV, and each has done so by 3.31 eV. But they don't all reach it at once until 4.00 eV.", "Up to 9 eV, the mean ε₂, smoothed by 0.1 eV, has peaks of 7.2 at 2.0 eV, 4.7 at 2.3 eV, 1.7 at 3.0 eV and 5.3 at 8.2 eV.", "Light of 589 nm lies above the direct gap, so the index there is the real part of a complex one, which we haven't tested and which can change fast with the wavelength. The mean index doesn't rise from 656 nm to 486, where it is 4.41 and 1.34, so it has no Abbe number.", "Sunlight (AM1.5G) offers 24.7 mA/cm² above the band gap of 1.63 eV, of which a film 500 nm thick on a mirror, with no reflection at its front, absorbs 16.8 by direct transitions. With only the radiative loss of a perfect absorber with that gap, a film's efficiency would be 20.4%. That is as uncertain as the absorption near the edge.", "The shift exceeds the gap that it corrects, so the strength of the absorption near the edge is uncertain. Where that absorption is strong, the index is uncertain too, even at long wavelengths. In a magnet one shift for all transitions is crude, and those within an ion's own shell, which colour many such crystals, are missing.", "The remaining notes are on the crystal's structure and ground state.", "The crystal's relaxation began in space group Amm2 with 14 atoms in the primitive cell, and didn't keep that symmetry.", "The magnetic order is undecided, since the lowest states are too close to rank with confidence."]}, "run_times": {"this_property": ["HSE06 single point with band energies (28 atoms, 12 k-points, bands at 4 k-points, spin-polarised): 3.5 min on 32 vCPUs (Intel Xeon).", "r²SCAN+U single point with independent-particle optics, 2 runs (28 atoms, 168 k-points, spin-polarised): 8.1 min (1 k-point for the optics, 110 empty bands) and 1.8 h (157 empty bands, k·p interpolation between the k-points) on 16 vCPUs (Intel Xeon).", "Together these used 33 vCPU-hours."]}}